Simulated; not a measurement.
{"step": "CH3CH* → CH3* + CH*", "face": "C49-TiSi₂(021)", "about": "Part of a network of reactions for the thermal atomic layer deposition of TiSi2 on itself. The slab was cut from the crystal at rev-vdW-DF2's lattice (a = 3.537, b = 13.585, c = 3.572 Å), and is 8.6 Å thick, with its lowest 56% of atoms held and Si outermost. In rev-vdW-DF2 it had the lowest surface energy, by only 0.1%, of 34 endings of 9 low-index faces that aren't polar, each in its smallest cell, at chemical potentials midway between those of the film's equilibria with its two neighbouring solids. In rev-vdW-DF2's tests of this slab with Cl, CO and an adatom, a finer k-mesh than the energies' moved an energy of adsorption by up to 0.010 eV (0.7%), a wider cell (where the site was the same) by 0.01 eV (0.8%), and more held layers by 0.04 eV (3.3%), where the percentages are of those energies' mean size. By rev-vdW-DF2's static energies this ending would take up more Si even at the film's Si-poor limit, so a lone fragment here binds to a face that would probably be partly covered. The solid TiSi2 of a cycle's reactions is the usual form, against which this one's static energy is -0.015 eV an atom in rev-vdW-DF2. The film is taken to be this form of the crystal, though it may grow in another, or be amorphous.", "method": "Plane-wave PAW DFT in our DFT code. rev-vdW-DF2 made the structures and vibrations, from starts that learned potentials proposed, and r²SCAN+rVV10, optB88-vdW and RPBE are single points on those structures. optB88-vdW is close kin to rev-vdW-DF2, so their agreement shows little, and RPBE has no dispersion, so it binds large fragments too weakly. A star marks what is adsorbed. Each fragment is alone in its cell on a clean face, where a film that grows is crowded and rough. Energies are electronic, with no zero-point energy unless they say so. The slab is Ti30Si60, with its lowest 50 atoms held, in a cell of 1.36 nm² by 25 Å, with a dipole correction. Its k-mesh is 2×2 shifted for structures and 3×3 for energies, which are extrapolated from a Gaussian smearing of 0.2 eV. Each energy had a search for lower electronic states. rev-vdW-DF2's also tested for a magnet, and the other methods have spin only where it found one. Wavenumbers are with the slab held still, so by the reduced mass the stretch of a bond to one of its atoms is too low, by up to about half where that atom is much the lighter. Reactants and products are each at their lowest found, and apart, from runs that aren't among those timed here. Atoms count as bonded within 1.22 times the sum of their covalent radii plus 0.1 Å, and hollows of different stacking aren't told apart.", "search": "The learned potential PET-MAD began 18 scans and 40 guesses with the bonds half made, and refined the lowest, which it also tried at 24 other places. Another learned potential climbed from 32 copies of the lowest tops. DFT tried 3 of the lowest paths, and a lower one may exist. Moves between sites and conformers are taken to be faster than the step. One calculator jumped between all these structures, which is the likely cause of any warning on its trajectory's energy.", "known_errors": ["Against 15 barriers of small molecules on Ru, Rh, Ir and NiAl, derived from measurements (three are those of functionals that match molecular beams, one of them RPBE), the mean absolute error was 0.41 eV (46% of the mean size) in rev-vdW-DF2, 0.50 (55%) in r²SCAN+rVV10, 0.35 (39%) in optB88-vdW and 0.16 (18%) in RPBE. On average rev-vdW-DF2 put the 7 from the gas 0.56 eV (77%) too low, the 5 splittings on the surface 0.29 eV (31%) too low and the 3 recombinations 0.28 eV (22%) too high. In rev-vdW-DF2, 29 differences between them of over 0.2 eV (0.87 on average) were 58% off, and 86% had the right sign. So rev-vdW-DF2 missed our pass mark (0.2 eV and 25%, with differences under 50% off and 85% right in sign). RPBE met it. Trends between faces are barely tested. No measured case had a halogen, a precursor or a large ligand, or was on Mo or a silicide.", "A random 162 steps were searched again on PET-MAD alone, about three times as hard and from another seed. In rev-vdW-DF2 its top was over 0.1 eV lower (about 14% of a typical barrier) in 24, and that much higher in 11. Only 10 of the lower ones were converged saddles that lead to the products, and those were at most 0.5 eV lower.", "As a test of the program alone, VASP made r²SCAN+rVV10 single points on the same structures for 1099 steps of smaller fragments without spin. Its barriers differed from our DFT code's by a mean 0.004 eV (0.6% of their mean size), and by at most 0.03."], "outcome": "The top is a saddle that was converged on DFT's forces, with a negative curvature along its mode. DFT relaxations from its two sides gave the structures before and after it. Those could stop at 0.05 eV/Å, so either may be a shelf and no true minimum.", "top_above_the_reactants_eV": {"rev-vdW-DF2": 1.74, "r²SCAN+rVV10": 1.84, "optB88-vdW": 1.79, "RPBE": 1.79, "range": "0.10 eV, 6% of their mean size (0.10 eV without RPBE)"}, "reaction_energy_eV": {"rev-vdW-DF2": -0.86, "r²SCAN+rVV10": -1.07, "optB88-vdW": -0.81, "RPBE": -0.72, "range": "0.35 eV, 40% of their mean size (0.26 eV without RPBE)", "signs": "agree"}, "rates": {"about": "By transition-state theory, at kT/h over the highest in free energy of the top and the two sides, with no tunnelling, diffusion or count of equivalent paths. Where two fragments meet, a constant is per site, and is to be multiplied by both coverages. The adsorbate's atoms vibrate harmonically on a rigid slab, with imaginary modes and those under 50 cm⁻¹ raised to that, which understates the entropy of what is loosely bound.", "°C": [200, 300, 400], "forward": {"rev-vdW-DF2_zero_point_change_to_the_top_eV": -0.1, "rev-vdW-DF2_prefactor_over_the_top_at_300_°C_per_s": "1.3e+13", "log10_rate_constant_per_s": {"rev-vdW-DF2": [-4.5, -1.3, 0.9], "r²SCAN+rVV10": [-5.5, -2.2, 0.2], "optB88-vdW": [-5.0, -1.8, 0.5], "RPBE": [-4.9, -1.7, 0.6], "range": [1.0, 0.9, 0.7], "range_without_RPBE": [1.0, 0.9, 0.7]}}, "backward": {"rev-vdW-DF2_zero_point_change_to_the_top_eV": -0.02, "rev-vdW-DF2_prefactor_over_the_top_at_300_°C_per_s": "1.6e+13", "log10_rate_constant_per_s": {"rev-vdW-DF2": [-14.4, -9.5, -6.1], "r²SCAN+rVV10": [-17.6, -12.2, -8.4], "optB88-vdW": [-14.4, -9.5, -6.1], "RPBE": [-13.3, -8.6, -5.3], "range": [4.3, 3.6, 3.1], "range_without_RPBE": [3.2, 2.7, 2.3]}}}, "in_rev-vdW-DF2": {"apart": {"CH3CH*": "C to 1 Si and 1 Ti", "CH3*": "C to 1 Si; H to 1 Ti", "CH*": "C to 2 Si and 2 Ti"}, "along_the_path": {"before": {"eV_against_the_top_on_the_structures_mesh": -1.56, "parting_C1–C3_Å": 1.53, "bonded": "C to 1 Si and 2 Ti; H to 1 Ti"}, "top": {"eV_against_the_top_on_the_structures_mesh": 0.0, "parting_C1–C3_Å": 2.05, "bonded": "C to 1 Si and 2 Ti; C to 1 Si"}, "after": {"eV_against_the_top_on_the_structures_mesh": -1.53, "parting_C1–C3_Å": 3.03, "bonded": "C to 1 Si and 2 Ti; C to 1 Si"}}, "at_the_top": {"bonds_to_the_slab_Å": {"C1–Si(s)": [1.84], "C1–Ti(s)": [2.17, 2.4], "C3–Si(s)": [2.12]}, "own_bonds_Å": {"C1–H2": 1.09, "C3–H4": 1.09, "C3–H5": 1.1, "C3–H6": 1.09}, "bader_charge_e": -1.29, "bader_charges_e": {"C1": -1.21, "H2": 0.09, "C3": -0.34, "H4": 0.05, "H5": 0.05, "H6": 0.07}, "work_function_eV": {"clean": 4.95, "with_it": 4.56}, "d_band_centre_of_the_bonded_atoms_when_clean_eV": 1.01, "largest_move_of_a_slab_atom_Å": 0.18, "wavenumbers_cm-1": "550i 107 117 183 336 354 524 595 730 779 943 1162 1361 1405 2922 3033 3091 3098", "structure_Å": "C1 0.00 0.00 0.52; H2 -0.18 -0.83 1.21; C3 0.77 1.07 2.09; H4 1.53 0.44 2.56; H5 1.04 2.14 2.15; H6 -0.21 0.97 2.55; Ti(s) 1.35 -1.26 -1.01; Ti(s) -1.24 0.98 -0.97; Si(s) 1.30 1.21 0.04"}}, "run_times": ["a search for a fragment's poses with the learned potential PET-MAD (96 atoms): 317 s on 16 vCPUs (Intel Xeon).", "a search for a step's saddles with the learned potential PET-MAD (96 atoms): 804 s on 16 vCPUs (Intel Xeon).", "rev-vdW-DF2 search for a saddle and its ends in our DFT code, with the learned potential PET-MAD choosing the steps (96 atoms): 1,883 s on 16 vCPUs (Intel Xeon).", "rev-vdW-DF2 relaxation of a slab in our DFT code (90 atoms): 52 s on 16 vCPUs (Intel Xeon).", "rev-vdW-DF2 single point on a slab in our DFT code, with a search for lower electronic states, 3 runs (90 to 96 atoms): 31 to 374 s each on 16 vCPUs (AMD EPYC, Intel Xeon).", "r²SCAN+rVV10 single point on a slab in our DFT code, with a search for lower electronic states, 2 runs (90 to 96 atoms): 119 to 521 s each on 16 vCPUs (AMD EPYC, Intel Xeon).", "optB88-vdW single point on a slab in our DFT code, with a search for lower electronic states, 2 runs (90 to 96 atoms): 33 to 64 s each on 16 vCPUs (AMD EPYC).", "RPBE single point on a slab in our DFT code, with a search for lower electronic states, 2 runs (90 to 96 atoms): 41 to 44 s each on 16 vCPUs (AMD EPYC).", "searches for saddles and their ends with a learned potential, and not DFT (96 atoms): 21 s on one shared H100.", "rev-vdW-DF2 force constants of an adsorbate by finite differences in our DFT code (96 atoms): 611 s on 16 vCPUs (AMD EPYC)."]}